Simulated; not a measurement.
{"series": "elimination from an adsorbed fragment, as the reaction changes (crystal: Si; face: (001)-2×1; cover of the other sites: H; site: the two atoms of one dimer; site's atoms: Ge and Ge)", "what_changes": "the reaction", "about": "These values are gathered from the members' own records, and the series may have further members that aren't given here. A pair of members is compared in the methods that have both. The methods disagree on it if two put it in opposite orders, each by more than any stated margin, and it's otherwise too close to tell if one is within that margin. Signs are counted likewise. A percentage is null where the mean size is within the margin. Agreement between methods doesn't show that they're right.", "quantities": [{"quantity": "the barrier from the lowest earlier minimum on the surface to the saddle, in eV", "methods_and_checks": [{"for": ["AsH₂* + H* → AsH* + H₂(g), at the two atoms of one dimer (Ge–AsH₂ and Ge–H)", "PH₂* + H* → PH* + H₂(g), at the two atoms of one dimer (Ge–PH₂ and Ge–H)", "SiH₂Cl* + H* → SiH₂* + HCl(g), at the two atoms of one dimer (Ge–SiH₂Cl and Ge–H)", "SiH₃* + H* → SiH₂* + H₂(g), at the two atoms of one dimer (Ge–SiH₃ and Ge–H)"], "about": "Plane-wave PAW DFT on slabs in the DFT code, with no zero-point terms. A learned potential proposed the structures, r²SCAN+rVV10 converged them, and any other method is a single point on those. This sort of step hasn't been checked against measurements. Where 17 of our saddles' energies from the gas were set against experiments, mostly for small molecules on silicon and metals, r²SCAN+rVV10 was off by 0.38 eV on average (70% of their mean size), and too low in 16. On the same structures the error was 0.30 eV (55%) in rev-vdW-DF2, 0.28 eV (51%) in RPBE. RPBE has no dispersion term, so can put a state that dispersion binds, as it does a large adsorbed molecule, far too high. The methods' agreement is therefore also counted without it."}, {"for": ["BH₂* + H* → BH* + H₂(g), at the two atoms of one dimer (Ge–BH₂ and Ge–H)", "GeH₃* + H* → GeH₂* + H₂(g), at the two atoms of one dimer (Ge–GeH₃ and Ge–H)", "GeH₃* → GeH* + H₂(g), at the two atoms of one dimer (Ge–GeH₃ and Ge–H)", "Ge₂H₅* → GeH* + GeH₄(g), at the two atoms of one dimer (Ge–Ge₂H₅ and Ge–H)", "SiCl₃* + H* → SiCl₂* + HCl(g), at the two atoms of one dimer (Ge–SiCl₃ and Ge–H)", "SiH₂CH₃* + H* → SiH₂* + CH₄(g), at the two atoms of one dimer (Ge–SiH₂CH₃ and Ge–H)", "SiH₂CH₃* → SiH* + CH₄(g), at the two atoms of one dimer (Ge–SiH₂CH₃ and Ge–H)", "SiH₂Cl* → SiH* + HCl(g), at the two atoms of one dimer (Ge–SiH₂Cl and Ge–H)", "SiH₃* → SiH* + H₂(g), at the two atoms of one dimer (Ge–SiH₃ and Ge–H)", "Si₂H₅* + H* → SiH₂* + SiH₄(g), at the two atoms of one dimer (Ge–Si₂H₅ and Ge–H)", "Si₂H₅* → SiH* + SiH₄(g), at the two atoms of one dimer (Ge–Si₂H₅ and Ge–H)", "SnH₃* → SnH* + H₂(g), at the two atoms of one dimer (Ge–SnH₃ and Ge–H)"], "about": "Plane-wave PAW DFT on slabs in the DFT code, with no zero-point terms. A learned potential proposed the structures, r²SCAN+rVV10 converged them, and any other method is a single point on those. This sort of step hasn't been checked against measurements. Where 17 of our saddles' energies from the gas were set against experiments, mostly for small molecules on silicon and metals, r²SCAN+rVV10 was off by 0.38 eV on average (70% of their mean size), and too low in 16. On the same structures the error was 0.30 eV (55%) in rev-vdW-DF2, 0.28 eV (51%) in RPBE. RPBE has no dispersion term, so can put a state that dispersion binds, as it does a large adsorbed molecule, far too high. The methods' agreement is therefore also counted without it. A value “on a cluster” is a hybrid's on the slab, corrected to the named method on a cluster that is cut from it, and so isn't independent of that hybrid's."}], "members": [{"member": "AsH₂* + H* → AsH* + H₂(g), at the two atoms of one dimer (Ge–AsH₂ and Ge–H)", "note": "Its own record lists a doubt.", "r²SCAN+rVV10": 1.8, "HSE06-D3(BJ)": 1.86, "rev-vdW-DF2": 1.56, "RPBE": 1.6}, {"member": "BH₂* + H* → BH* + H₂(g), at the two atoms of one dimer (Ge–BH₂ and Ge–H)", "note": "Its own record lists a doubt.", "r²SCAN+rVV10": 1.57, "CCSD(T) on a cluster": 1.52, "HSE06-D3(BJ)": 1.63, "rev-vdW-DF2": 1.46, "RPBE": 1.46, "ωB97M-V": 1.77}, {"member": "GeH₃* + H* → GeH₂* + H₂(g), at the two atoms of one dimer (Ge–GeH₃ and Ge–H)", "note": "Its own record lists a doubt. Its largest rise ends at a product far above its lowest.", "r²SCAN+rVV10": 2.19, "HSE06-D3(BJ)": 2.18, "rev-vdW-DF2": 1.78, "RPBE": 1.84, "ωB97M-V on a cluster": 2.41}, {"member": "GeH₃* → GeH* + H₂(g), at the two atoms of one dimer (Ge–GeH₃ and Ge–H)", "note": "Its own record lists a doubt. In its lowest product a fragment is also bonded to a further atom of the surface, and other members may have missed such a form.", "r²SCAN+rVV10": 1.84, "CCSD(T) on a cluster": 2.0, "HSE06-D3(BJ)": 1.92, "rev-vdW-DF2": 1.7, "RPBE": 1.81, "ωB97M-V": 2.01}, {"member": "Ge₂H₅* → GeH* + GeH₄(g), at the two atoms of one dimer (Ge–Ge₂H₅ and Ge–H)", "r²SCAN+rVV10": 1.5, "CCSD(T) on a cluster": 1.64, "HSE06-D3(BJ)": 1.54, "rev-vdW-DF2": 1.36, "RPBE": 1.55, "ωB97M-V": 1.61}, {"member": "PH₂* + H* → PH* + H₂(g), at the two atoms of one dimer (Ge–PH₂ and Ge–H)", "note": "Its own record lists a doubt.", "r²SCAN+rVV10": 2.12, "HSE06-D3(BJ)": 2.19, "rev-vdW-DF2": 1.88, "RPBE": 1.91}, {"member": "SiCl₃* + H* → SiCl₂* + HCl(g), at the two atoms of one dimer (Ge–SiCl₃ and Ge–H)", "r²SCAN+rVV10": 2.89, "CCSD(T) on a cluster": 3.17, "HSE06-D3(BJ)": 2.85, "rev-vdW-DF2": 2.54, "RPBE": 2.37, "ωB97M-V": 3.16}, {"member": "SiH₂CH₃* + H* → SiH₂* + CH₄(g), at the two atoms of one dimer (Ge–SiH₂CH₃ and Ge–H)", "note": "Its own record lists a doubt.", "r²SCAN+rVV10": 2.55, "CCSD(T) on a cluster": 2.78, "HSE06-D3(BJ)": 2.54, "rev-vdW-DF2": 2.36, "RPBE": 2.47, "ωB97M-V": 2.79}, {"member": "SiH₂CH₃* → SiH* + CH₄(g), at the two atoms of one dimer (Ge–SiH₂CH₃ and Ge–H)", "r²SCAN+rVV10": 2.78, "CCSD(T) on a cluster": 2.92, "HSE06-D3(BJ)": 2.83, "rev-vdW-DF2": 2.61, "RPBE": 2.69, "ωB97M-V": 2.96}, {"member": "SiH₂Cl* + H* → SiH₂* + HCl(g), at the two atoms of one dimer (Ge–SiH₂Cl and Ge–H)", "note": "Its value was withheld."}, {"member": "SiH₂Cl* → SiH* + HCl(g), at the two atoms of one dimer (Ge–SiH₂Cl and Ge–H)", "r²SCAN+rVV10": 2.94, "CCSD(T) on a cluster": 3.2, "HSE06-D3(BJ)": 2.95, "rev-vdW-DF2": 2.69, "RPBE": 2.75, "ωB97M-V": 3.19}, {"member": "SiH₃* + H* → SiH₂* + H₂(g), at the two atoms of one dimer (Ge–SiH₃ and Ge–H)", "note": "Its own record lists a doubt.", "r²SCAN+rVV10": 2.43, "HSE06-D3(BJ)": 2.47, "rev-vdW-DF2": 2.22, "RPBE": 2.25}, {"member": "SiH₃* → SiH* + H₂(g), at the two atoms of one dimer (Ge–SiH₃ and Ge–H)", "note": "Its own record lists a doubt.", "r²SCAN+rVV10": 2.15, "CCSD(T) on a cluster": 2.33, "HSE06-D3(BJ)": 2.19, "rev-vdW-DF2": 2.04, "RPBE": 2.12, "ωB97M-V": 2.28}, {"member": "Si₂H₅* + H* → SiH₂* + SiH₄(g), at the two atoms of one dimer (Ge–Si₂H₅ and Ge–H)", "note": "Its own record lists a doubt.", "r²SCAN+rVV10": 2.32, "HSE06-D3(BJ)": 2.37, "rev-vdW-DF2": 2.23, "RPBE": 2.22}, {"member": "Si₂H₅* → SiH* + SiH₄(g), at the two atoms of one dimer (Ge–Si₂H₅ and Ge–H)", "r²SCAN+rVV10": 1.92, "CCSD(T) on a cluster": 1.98, "HSE06-D3(BJ)": 1.89, "rev-vdW-DF2": 1.71, "RPBE": 1.8, "ωB97M-V": 1.88}, {"member": "SnH₃* → SnH* + H₂(g), at the two atoms of one dimer (Ge–SnH₃ and Ge–H)", "note": "Its own record lists a doubt. In its lowest product a fragment is also bonded to a further atom of the surface, and other members may have missed such a form.", "r²SCAN+rVV10": 1.34, "CCSD(T) on a cluster": 1.47, "HSE06-D3(BJ)": 1.4, "rev-vdW-DF2": 1.17, "RPBE": 1.31, "ωB97M-V": 1.54}], "agreement": {"margin": 0.03, "all methods but RPBE and CCSD(T) on a cluster and ωB97M-V on a cluster": {"on_each_member's_sign": {"agree": 15, "disagree": 0}, "on_each_pair's_order": {"agree": 97, "disagree": 4, "too_close_to_tell": 4}}, "all methods": {"on_each_member's_sign": {"agree": 15, "disagree": 0}, "on_each_pair's_order": {"agree": 94, "disagree": 6, "too_close_to_tell": 5}}, "HSE06-D3(BJ) against r²SCAN+rVV10": {"on_each_member's_sign": {"agree": 15, "disagree": 0}, "on_each_pair's_order": {"agree": 99, "disagree": 0, "too_close_to_tell": 6}, "mean_difference": 0.0313, "mean_absolute_difference_as_percent_of_the_mean_size": 2.0, "mean_absolute_difference_in_changes_between_members_as_percent_of_their_mean_size": 7.2}, "rev-vdW-DF2 against r²SCAN+rVV10": {"on_each_member's_sign": {"agree": 15, "disagree": 0}, "on_each_pair's_order": {"agree": 99, "disagree": 3, "too_close_to_tell": 3}, "mean_difference": -0.202, "mean_absolute_difference_as_percent_of_the_mean_size": 9.4, "mean_absolute_difference_in_changes_between_members_as_percent_of_their_mean_size": 16.7}, "ωB97M-V against r²SCAN+rVV10": {"on_each_member's_sign": {"agree": 10, "disagree": 0}, "on_each_pair's_order": {"agree": 43, "disagree": 1, "too_close_to_tell": 1}, "mean_difference": 0.171, "mean_absolute_difference_as_percent_of_the_mean_size": 8.3, "mean_absolute_difference_in_changes_between_members_as_percent_of_their_mean_size": 13.6}, "RPBE against r²SCAN+rVV10": {"on_each_member's_sign": {"agree": 15, "disagree": 0}, "on_each_pair's_order": {"agree": 96, "disagree": 5, "too_close_to_tell": 4}, "mean_difference": -0.146, "mean_absolute_difference_as_percent_of_the_mean_size": 7.1, "mean_absolute_difference_in_changes_between_members_as_percent_of_their_mean_size": 25.7}, "CCSD(T) on a cluster against r²SCAN+rVV10": {"on_each_member's_sign": {"agree": 10, "disagree": 0}, "on_each_pair's_order": {"agree": 42, "disagree": 1, "too_close_to_tell": 2}, "mean_difference": 0.153, "mean_absolute_difference_as_percent_of_the_mean_size": 7.6, "mean_absolute_difference_in_changes_between_members_as_percent_of_their_mean_size": 15.4}}}, {"quantity": "the largest rise on the whole way from the reactants to the products, any desorption included, in eV", "methods_and_checks": [{"for": ["AsH₂* + H* → AsH* + H₂(g), at the two atoms of one dimer (Ge–AsH₂ and Ge–H)", "PH₂* + H* → PH* + H₂(g), at the two atoms of one dimer (Ge–PH₂ and Ge–H)", "SiH₂Cl* + H* → SiH₂* + HCl(g), at the two atoms of one dimer (Ge–SiH₂Cl and Ge–H)", "SiH₃* + H* → SiH₂* + H₂(g), at the two atoms of one dimer (Ge–SiH₃ and Ge–H)"], "about": "Plane-wave PAW DFT on slabs in the DFT code, with no zero-point terms. A learned potential proposed the structures, r²SCAN+rVV10 converged them, and any other method is a single point on those. This sort of step hasn't been checked against measurements. Where 17 of our saddles' energies from the gas were set against experiments, mostly for small molecules on silicon and metals, r²SCAN+rVV10 was off by 0.38 eV on average (70% of their mean size), and too low in 16. On the same structures the error was 0.30 eV (55%) in rev-vdW-DF2, 0.28 eV (51%) in RPBE. RPBE has no dispersion term, so can put a state that dispersion binds, as it does a large adsorbed molecule, far too high. The methods' agreement is therefore also counted without it."}, {"for": ["BH₂* + H* → BH* + H₂(g), at the two atoms of one dimer (Ge–BH₂ and Ge–H)", "GeH₃* + H* → GeH₂* + H₂(g), at the two atoms of one dimer (Ge–GeH₃ and Ge–H)", "GeH₃* → GeH* + H₂(g), at the two atoms of one dimer (Ge–GeH₃ and Ge–H)", "Ge₂H₅* → GeH* + GeH₄(g), at the two atoms of one dimer (Ge–Ge₂H₅ and Ge–H)", "SiCl₃* + H* → SiCl₂* + HCl(g), at the two atoms of one dimer (Ge–SiCl₃ and Ge–H)", "SiH₂CH₃* + H* → SiH₂* + CH₄(g), at the two atoms of one dimer (Ge–SiH₂CH₃ and Ge–H)", "SiH₂CH₃* → SiH* + CH₄(g), at the two atoms of one dimer (Ge–SiH₂CH₃ and Ge–H)", "SiH₂Cl* → SiH* + HCl(g), at the two atoms of one dimer (Ge–SiH₂Cl and Ge–H)", "SiH₃* → SiH* + H₂(g), at the two atoms of one dimer (Ge–SiH₃ and Ge–H)", "Si₂H₅* + H* → SiH₂* + SiH₄(g), at the two atoms of one dimer (Ge–Si₂H₅ and Ge–H)", "Si₂H₅* → SiH* + SiH₄(g), at the two atoms of one dimer (Ge–Si₂H₅ and Ge–H)", "SnH₃* → SnH* + H₂(g), at the two atoms of one dimer (Ge–SnH₃ and Ge–H)"], "about": "Plane-wave PAW DFT on slabs in the DFT code, with no zero-point terms. A learned potential proposed the structures, r²SCAN+rVV10 converged them, and any other method is a single point on those. This sort of step hasn't been checked against measurements. Where 17 of our saddles' energies from the gas were set against experiments, mostly for small molecules on silicon and metals, r²SCAN+rVV10 was off by 0.38 eV on average (70% of their mean size), and too low in 16. On the same structures the error was 0.30 eV (55%) in rev-vdW-DF2, 0.28 eV (51%) in RPBE. RPBE has no dispersion term, so can put a state that dispersion binds, as it does a large adsorbed molecule, far too high. The methods' agreement is therefore also counted without it. A value “on a cluster” is a hybrid's on the slab, corrected to the named method on a cluster that is cut from it, and so isn't independent of that hybrid's."}], "members": [{"member": "AsH₂* + H* → AsH* + H₂(g), at the two atoms of one dimer (Ge–AsH₂ and Ge–H)", "note": "Its own record lists a doubt.", "r²SCAN+rVV10": 1.8, "HSE06-D3(BJ)": 1.86, "rev-vdW-DF2": 1.67, "RPBE": 1.6}, {"member": "BH₂* + H* → BH* + H₂(g), at the two atoms of one dimer (Ge–BH₂ and Ge–H)", "note": "Its own record lists a doubt.", "r²SCAN+rVV10": 1.57, "CCSD(T) on a cluster": 1.52, "HSE06-D3(BJ)": 1.63, "rev-vdW-DF2": 1.46, "RPBE": 1.46, "ωB97M-V": 1.77}, {"member": "GeH₃* + H* → GeH₂* + H₂(g), at the two atoms of one dimer (Ge–GeH₃ and Ge–H)", "note": "Its own record lists a doubt. Its largest rise ends at a product far above its lowest.", "r²SCAN+rVV10": 2.22, "HSE06-D3(BJ)": 2.24, "rev-vdW-DF2": 1.79, "RPBE": 1.84, "ωB97M-V on a cluster": 2.41}, {"member": "GeH₃* → GeH* + H₂(g), at the two atoms of one dimer (Ge–GeH₃ and Ge–H)", "note": "Its own record lists a doubt. In its lowest product a fragment is also bonded to a further atom of the surface, and other members may have missed such a form.", "r²SCAN+rVV10": 1.84, "CCSD(T) on a cluster": 2.0, "HSE06-D3(BJ)": 1.92, "rev-vdW-DF2": 1.7, "RPBE": 1.81, "ωB97M-V": 2.01}, {"member": "Ge₂H₅* → GeH* + GeH₄(g), at the two atoms of one dimer (Ge–Ge₂H₅ and Ge–H)", "r²SCAN+rVV10": 1.66, "CCSD(T) on a cluster": 1.74, "HSE06-D3(BJ)": 1.74, "rev-vdW-DF2": 1.41, "RPBE": 1.55, "ωB97M-V": 1.71}, {"member": "PH₂* + H* → PH* + H₂(g), at the two atoms of one dimer (Ge–PH₂ and Ge–H)", "note": "Its own record lists a doubt.", "r²SCAN+rVV10": 2.12, "HSE06-D3(BJ)": 2.19, "rev-vdW-DF2": 1.99, "RPBE": 1.91}, {"member": "SiCl₃* + H* → SiCl₂* + HCl(g), at the two atoms of one dimer (Ge–SiCl₃ and Ge–H)", "r²SCAN+rVV10": 2.89, "CCSD(T) on a cluster": 3.17, "HSE06-D3(BJ)": 2.85, "rev-vdW-DF2": 2.54, "RPBE": 2.37, "ωB97M-V": 3.16}, {"member": "SiH₂CH₃* + H* → SiH₂* + CH₄(g), at the two atoms of one dimer (Ge–SiH₂CH₃ and Ge–H)", "note": "Its own record lists a doubt.", "r²SCAN+rVV10": 2.55, "CCSD(T) on a cluster": 2.78, "HSE06-D3(BJ)": 2.54, "rev-vdW-DF2": 2.36, "RPBE": 2.47, "ωB97M-V": 2.79}, {"member": "SiH₂CH₃* → SiH* + CH₄(g), at the two atoms of one dimer (Ge–SiH₂CH₃ and Ge–H)", "r²SCAN+rVV10": 2.78, "CCSD(T) on a cluster": 2.92, "HSE06-D3(BJ)": 2.83, "rev-vdW-DF2": 2.61, "RPBE": 2.69, "ωB97M-V": 2.96}, {"member": "SiH₂Cl* + H* → SiH₂* + HCl(g), at the two atoms of one dimer (Ge–SiH₂Cl and Ge–H)", "note": "Its value was withheld."}, {"member": "SiH₂Cl* → SiH* + HCl(g), at the two atoms of one dimer (Ge–SiH₂Cl and Ge–H)", "r²SCAN+rVV10": 2.94, "CCSD(T) on a cluster": 3.2, "HSE06-D3(BJ)": 2.95, "rev-vdW-DF2": 2.69, "RPBE": 2.75, "ωB97M-V": 3.19}, {"member": "SiH₃* + H* → SiH₂* + H₂(g), at the two atoms of one dimer (Ge–SiH₃ and Ge–H)", "note": "Its own record lists a doubt.", "r²SCAN+rVV10": 2.43, "HSE06-D3(BJ)": 2.47, "rev-vdW-DF2": 2.26, "RPBE": 2.25}, {"member": "SiH₃* → SiH* + H₂(g), at the two atoms of one dimer (Ge–SiH₃ and Ge–H)", "note": "Its own record lists a doubt.", "r²SCAN+rVV10": 2.15, "CCSD(T) on a cluster": 2.33, "HSE06-D3(BJ)": 2.19, "rev-vdW-DF2": 2.04, "RPBE": 2.12, "ωB97M-V": 2.28}, {"member": "Si₂H₅* + H* → SiH₂* + SiH₄(g), at the two atoms of one dimer (Ge–Si₂H₅ and Ge–H)", "note": "Its own record lists a doubt.", "r²SCAN+rVV10": 2.32, "HSE06-D3(BJ)": 2.37, "rev-vdW-DF2": 2.23, "RPBE": 2.22}, {"member": "Si₂H₅* → SiH* + SiH₄(g), at the two atoms of one dimer (Ge–Si₂H₅ and Ge–H)", "r²SCAN+rVV10": 2.04, "CCSD(T) on a cluster": 2.11, "HSE06-D3(BJ)": 2.1, "rev-vdW-DF2": 1.84, "RPBE": 1.8, "ωB97M-V": 2.05}, {"member": "SnH₃* → SnH* + H₂(g), at the two atoms of one dimer (Ge–SnH₃ and Ge–H)", "note": "Its own record lists a doubt. In its lowest product a fragment is also bonded to a further atom of the surface, and other members may have missed such a form.", "r²SCAN+rVV10": 1.34, "CCSD(T) on a cluster": 1.47, "HSE06-D3(BJ)": 1.4, "rev-vdW-DF2": 1.17, "RPBE": 1.31, "ωB97M-V": 1.54}], "agreement": {"margin": 0.03, "all methods but RPBE and CCSD(T) on a cluster and ωB97M-V on a cluster": {"on_each_member's_sign": {"agree": 15, "disagree": 0}, "on_each_pair's_order": {"agree": 96, "disagree": 5, "too_close_to_tell": 4}}, "all methods": {"on_each_member's_sign": {"agree": 15, "disagree": 0}, "on_each_pair's_order": {"agree": 93, "disagree": 6, "too_close_to_tell": 6}}, "HSE06-D3(BJ) against r²SCAN+rVV10": {"on_each_member's_sign": {"agree": 15, "disagree": 0}, "on_each_pair's_order": {"agree": 103, "disagree": 0, "too_close_to_tell": 2}, "mean_difference": 0.042, "mean_absolute_difference_as_percent_of_the_mean_size": 2.2, "mean_absolute_difference_in_changes_between_members_as_percent_of_their_mean_size": 6.5}, "rev-vdW-DF2 against r²SCAN+rVV10": {"on_each_member's_sign": {"agree": 15, "disagree": 0}, "on_each_pair's_order": {"agree": 97, "disagree": 5, "too_close_to_tell": 3}, "mean_difference": -0.193, "mean_absolute_difference_as_percent_of_the_mean_size": 8.9, "mean_absolute_difference_in_changes_between_members_as_percent_of_their_mean_size": 17.6}, "ωB97M-V against r²SCAN+rVV10": {"on_each_member's_sign": {"agree": 10, "disagree": 0}, "on_each_pair's_order": {"agree": 43, "disagree": 1, "too_close_to_tell": 1}, "mean_difference": 0.17, "mean_absolute_difference_as_percent_of_the_mean_size": 7.8, "mean_absolute_difference_in_changes_between_members_as_percent_of_their_mean_size": 14.0}, "RPBE against r²SCAN+rVV10": {"on_each_member's_sign": {"agree": 15, "disagree": 0}, "on_each_pair's_order": {"agree": 97, "disagree": 4, "too_close_to_tell": 4}, "mean_difference": -0.167, "mean_absolute_difference_as_percent_of_the_mean_size": 7.7, "mean_absolute_difference_in_changes_between_members_as_percent_of_their_mean_size": 25.5}, "CCSD(T) on a cluster against r²SCAN+rVV10": {"on_each_member's_sign": {"agree": 10, "disagree": 0}, "on_each_pair's_order": {"agree": 44, "disagree": 0, "too_close_to_tell": 1}, "mean_difference": 0.148, "mean_absolute_difference_as_percent_of_the_mean_size": 7.3, "mean_absolute_difference_in_changes_between_members_as_percent_of_their_mean_size": 16.6}}}, {"quantity": "the reaction energy, in eV", "methods_and_checks": [{"for": ["AsH₂* + H* → AsH* + H₂(g), at the two atoms of one dimer (Ge–AsH₂ and Ge–H)", "PH₂* + H* → PH* + H₂(g), at the two atoms of one dimer (Ge–PH₂ and Ge–H)", "SiH₂Cl* + H* → SiH₂* + HCl(g), at the two atoms of one dimer (Ge–SiH₂Cl and Ge–H)", "SiH₃* + H* → SiH₂* + H₂(g), at the two atoms of one dimer (Ge–SiH₃ and Ge–H)"], "about": "Plane-wave PAW DFT on slabs in the DFT code, with no zero-point terms. A learned potential proposed the structures, r²SCAN+rVV10 converged them, and any other method is a single point on those. This sort of step hasn't been checked against measurements. Where 17 of our saddles' energies from the gas were set against experiments, mostly for small molecules on silicon and metals, r²SCAN+rVV10 was off by 0.38 eV on average (70% of their mean size), and too low in 16. On the same structures the error was 0.30 eV (55%) in rev-vdW-DF2, 0.28 eV (51%) in RPBE. RPBE has no dispersion term, so can put a state that dispersion binds, as it does a large adsorbed molecule, far too high. The methods' agreement is therefore also counted without it."}, {"for": ["BH₂* + H* → BH* + H₂(g), at the two atoms of one dimer (Ge–BH₂ and Ge–H)", "GeH₃* + H* → GeH₂* + H₂(g), at the two atoms of one dimer (Ge–GeH₃ and Ge–H)", "GeH₃* → GeH* + H₂(g), at the two atoms of one dimer (Ge–GeH₃ and Ge–H)", "Ge₂H₅* → GeH* + GeH₄(g), at the two atoms of one dimer (Ge–Ge₂H₅ and Ge–H)", "SiCl₃* + H* → SiCl₂* + HCl(g), at the two atoms of one dimer (Ge–SiCl₃ and Ge–H)", "SiH₂CH₃* + H* → SiH₂* + CH₄(g), at the two atoms of one dimer (Ge–SiH₂CH₃ and Ge–H)", "SiH₂CH₃* → SiH* + CH₄(g), at the two atoms of one dimer (Ge–SiH₂CH₃ and Ge–H)", "SiH₂Cl* → SiH* + HCl(g), at the two atoms of one dimer (Ge–SiH₂Cl and Ge–H)", "SiH₃* → SiH* + H₂(g), at the two atoms of one dimer (Ge–SiH₃ and Ge–H)", "Si₂H₅* + H* → SiH₂* + SiH₄(g), at the two atoms of one dimer (Ge–Si₂H₅ and Ge–H)", "Si₂H₅* → SiH* + SiH₄(g), at the two atoms of one dimer (Ge–Si₂H₅ and Ge–H)", "SnH₃* → SnH* + H₂(g), at the two atoms of one dimer (Ge–SnH₃ and Ge–H)"], "about": "Plane-wave PAW DFT on slabs in the DFT code, with no zero-point terms. A learned potential proposed the structures, r²SCAN+rVV10 converged them, and any other method is a single point on those. This sort of step hasn't been checked against measurements. Where 17 of our saddles' energies from the gas were set against experiments, mostly for small molecules on silicon and metals, r²SCAN+rVV10 was off by 0.38 eV on average (70% of their mean size), and too low in 16. On the same structures the error was 0.30 eV (55%) in rev-vdW-DF2, 0.28 eV (51%) in RPBE. RPBE has no dispersion term, so can put a state that dispersion binds, as it does a large adsorbed molecule, far too high. The methods' agreement is therefore also counted without it. A value “on a cluster” is a hybrid's on the slab, corrected to the named method on a cluster that is cut from it, and so isn't independent of that hybrid's."}], "members": [{"member": "AsH₂* + H* → AsH* + H₂(g), at the two atoms of one dimer (Ge–AsH₂ and Ge–H)", "note": "Its own record lists a doubt.", "r²SCAN+rVV10": 0.85, "HSE06-D3(BJ)": 0.93, "rev-vdW-DF2": 0.73, "RPBE": 0.69}, {"member": "BH₂* + H* → BH* + H₂(g), at the two atoms of one dimer (Ge–BH₂ and Ge–H)", "note": "Its own record lists a doubt.", "r²SCAN+rVV10": 1.44, "CCSD(T) on a cluster": 1.35, "HSE06-D3(BJ)": 1.55, "rev-vdW-DF2": 1.28, "RPBE": 1.2, "ωB97M-V": 1.63}, {"member": "GeH₃* + H* → GeH₂* + H₂(g), at the two atoms of one dimer (Ge–GeH₃ and Ge–H)", "note": "Its own record lists a doubt. Its largest rise ends at a product far above its lowest.", "r²SCAN+rVV10": 1.1, "HSE06-D3(BJ)": 1.19, "rev-vdW-DF2": 0.98, "RPBE": 0.93}, {"member": "GeH₃* → GeH* + H₂(g), at the two atoms of one dimer (Ge–GeH₃ and Ge–H)", "note": "Its own record lists a doubt. In its lowest product a fragment is also bonded to a further atom of the surface, and other members may have missed such a form.", "r²SCAN+rVV10": 1.35, "HSE06-D3(BJ)": 1.35, "rev-vdW-DF2": 1.07, "RPBE": 1.13, "ωB97M-V": 1.4}, {"member": "Ge₂H₅* → GeH* + GeH₄(g), at the two atoms of one dimer (Ge–Ge₂H₅ and Ge–H)", "r²SCAN+rVV10": 1.63, "CCSD(T) on a cluster": 1.68, "HSE06-D3(BJ)": 1.67, "rev-vdW-DF2": 1.38, "RPBE": 1.26, "ωB97M-V": 1.64}, {"member": "PH₂* + H* → PH* + H₂(g), at the two atoms of one dimer (Ge–PH₂ and Ge–H)", "note": "Its own record lists a doubt.", "r²SCAN+rVV10": 1.09, "HSE06-D3(BJ)": 1.19, "rev-vdW-DF2": 0.98, "RPBE": 0.93}, {"member": "SiCl₃* + H* → SiCl₂* + HCl(g), at the two atoms of one dimer (Ge–SiCl₃ and Ge–H)", "r²SCAN+rVV10": 2.14, "CCSD(T) on a cluster": 2.2, "HSE06-D3(BJ)": 2.19, "rev-vdW-DF2": 1.98, "RPBE": 1.6, "ωB97M-V": 2.36}, {"member": "SiH₂CH₃* + H* → SiH₂* + CH₄(g), at the two atoms of one dimer (Ge–SiH₂CH₃ and Ge–H)", "note": "Its own record lists a doubt.", "r²SCAN+rVV10": 0.95, "HSE06-D3(BJ)": 1.02, "rev-vdW-DF2": 0.86, "RPBE": 0.65, "ωB97M-V": 1.15}, {"member": "SiH₂CH₃* → SiH* + CH₄(g), at the two atoms of one dimer (Ge–SiH₂CH₃ and Ge–H)", "r²SCAN+rVV10": 1.79, "CCSD(T) on a cluster": 1.85, "HSE06-D3(BJ)": 1.73, "rev-vdW-DF2": 1.58, "RPBE": 1.47, "ωB97M-V": 1.84}, {"member": "SiH₂Cl* + H* → SiH₂* + HCl(g), at the two atoms of one dimer (Ge–SiH₂Cl and Ge–H)", "note": "Its own record lists a doubt.", "r²SCAN+rVV10": 1.98, "HSE06-D3(BJ)": 2.03, "rev-vdW-DF2": 1.85, "RPBE": 1.65, "ωB97M-V": 2.15}, {"member": "SiH₂Cl* → SiH* + HCl(g), at the two atoms of one dimer (Ge–SiH₂Cl and Ge–H)", "r²SCAN+rVV10": 2.83, "CCSD(T) on a cluster": 2.85, "HSE06-D3(BJ)": 2.74, "rev-vdW-DF2": 2.57, "RPBE": 2.48, "ωB97M-V": 2.84}, {"member": "SiH₃* + H* → SiH₂* + H₂(g), at the two atoms of one dimer (Ge–SiH₃ and Ge–H)", "note": "Its own record lists a doubt.", "r²SCAN+rVV10": 1.17, "HSE06-D3(BJ)": 1.27, "rev-vdW-DF2": 1.07, "RPBE": 1.01}, {"member": "SiH₃* → SiH* + H₂(g), at the two atoms of one dimer (Ge–SiH₃ and Ge–H)", "note": "Its own record lists a doubt.", "r²SCAN+rVV10": 1.99, "CCSD(T) on a cluster": 2.06, "HSE06-D3(BJ)": 1.97, "rev-vdW-DF2": 1.75, "RPBE": 1.78, "ωB97M-V": 2.14}, {"member": "Si₂H₅* + H* → SiH₂* + SiH₄(g), at the two atoms of one dimer (Ge–Si₂H₅ and Ge–H)", "note": "Its own record lists a doubt.", "r²SCAN+rVV10": 1.18, "CCSD(T) on a cluster": 1.2, "HSE06-D3(BJ)": 1.33, "rev-vdW-DF2": 1.1, "RPBE": 0.89, "ωB97M-V on a cluster": 1.29}, {"member": "Si₂H₅* → SiH* + SiH₄(g), at the two atoms of one dimer (Ge–Si₂H₅ and Ge–H)", "r²SCAN+rVV10": 2.02, "CCSD(T) on a cluster": 2.05, "HSE06-D3(BJ)": 2.04, "rev-vdW-DF2": 1.81, "RPBE": 1.71, "ωB97M-V": 1.99}, {"member": "SnH₃* → SnH* + H₂(g), at the two atoms of one dimer (Ge–SnH₃ and Ge–H)", "note": "Its own record lists a doubt. In its lowest product a fragment is also bonded to a further atom of the surface, and other members may have missed such a form.", "r²SCAN+rVV10": 0.58, "HSE06-D3(BJ)": 0.64, "rev-vdW-DF2": 0.36, "RPBE": 0.34, "ωB97M-V": 0.68}], "agreement": {"margin": 0.03, "all methods but RPBE and CCSD(T) on a cluster and ωB97M-V on a cluster": {"on_each_member's_sign": {"agree": 16, "disagree": 0}, "on_each_pair's_order": {"agree": 112, "disagree": 2, "too_close_to_tell": 6}}, "all methods": {"on_each_member's_sign": {"agree": 16, "disagree": 0}, "on_each_pair's_order": {"agree": 106, "disagree": 10, "too_close_to_tell": 4}}, "HSE06-D3(BJ) against r²SCAN+rVV10": {"on_each_member's_sign": {"agree": 16, "disagree": 0}, "on_each_pair's_order": {"agree": 114, "disagree": 0, "too_close_to_tell": 6}, "mean_difference": 0.0469, "mean_absolute_difference_as_percent_of_the_mean_size": 4.5, "mean_absolute_difference_in_changes_between_members_as_percent_of_their_mean_size": 10.8}, "rev-vdW-DF2 against r²SCAN+rVV10": {"on_each_member's_sign": {"agree": 16, "disagree": 0}, "on_each_pair's_order": {"agree": 113, "disagree": 1, "too_close_to_tell": 6}, "mean_difference": -0.171, "mean_absolute_difference_as_percent_of_the_mean_size": 11.4, "mean_absolute_difference_in_changes_between_members_as_percent_of_their_mean_size": 11.6}, "ωB97M-V against r²SCAN+rVV10": {"on_each_member's_sign": {"agree": 11, "disagree": 0}, "on_each_pair's_order": {"agree": 51, "disagree": 1, "too_close_to_tell": 3}, "mean_difference": 0.102, "mean_absolute_difference_as_percent_of_the_mean_size": 6.3, "mean_absolute_difference_in_changes_between_members_as_percent_of_their_mean_size": 14.8}, "RPBE against r²SCAN+rVV10": {"on_each_member's_sign": {"agree": 16, "disagree": 0}, "on_each_pair's_order": {"agree": 110, "disagree": 6, "too_close_to_tell": 4}, "mean_difference": -0.273, "mean_absolute_difference_as_percent_of_the_mean_size": 18.1, "mean_absolute_difference_in_changes_between_members_as_percent_of_their_mean_size": 16.5}, "CCSD(T) on a cluster against r²SCAN+rVV10": {"on_each_member's_sign": {"agree": 8, "disagree": 0}, "on_each_pair's_order": {"agree": 27, "disagree": 0, "too_close_to_tell": 1}, "mean_difference": 0.0275, "mean_absolute_difference_as_percent_of_the_mean_size": 2.7, "mean_absolute_difference_in_changes_between_members_as_percent_of_their_mean_size": 8.9}}}]}